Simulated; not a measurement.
{"formula": "Sr3P2", "space_group": "I-42d", "property": "relaxed structure and formation energy", "method": {"name": "r²SCAN+rVV10", "program": "dft"}, "notes": ["A learned potential took the relaxation's first steps, and DFT finished it. No distortion of lower symmetry was looked for, except any that an order of spins or orbitals brings, so the crystal may be unstable against one.", "The hull is built from a list of measured and predicted phases of these elements, in the same method. Most of those were relaxed by a learned potential and then loosely by DFT, which in a few left the potential's cell as it was.", "A label such as Sr1 counts that element's sites, in the structure's order.", "The formation energy is relative to fcc Sr (ferromagnetic in r²SCAN+rVV10, unlike the real metal; the moments lower that metal by about 8 meV per Sr atom) and black P (measured enthalpies usually start from red P or else from white P, which lies higher).", "The relaxed crystal is itself among the listed phases, one from the Materials Project."], "caution": "Some of these results are doubtful; see the notes after them.", "values": {"formation_energy_eV_per_atom": -1.271, "energy_above_hull_meV_per_atom": 0, "cohesive_energy_eV_per_atom": 3.86, "band_gap_eV": 0.3, "density_g_per_cm3": 3.59, "volume_Å3_per_atom": 30.03, "magnetic_order": "none", "dimensions_of_bonding": 3, "is_polar": false, "nearest_neighbours_Å": {"Sr–P": 2.98}, "neighbours": {"Sr1": "6 P at 3.01 to 3.71 Å and 4 Sr at 3.52 to 3.78 Å [SrP₆ octahedron, uneven bonds, angles 79 to 109°]", "Sr2": "5 P at 2.98 to 3.38 Å", "Sr3": "5 P at 3.04 to 3.38 Å and 1 Sr at 3.38 Å", "P1": "8 Sr (4 at 3.01, 2 at 3.30 and 2 at 3.38 Å)", "P2": "8 Sr at 3.06 to 3.44 Å", "P3": "8 Sr at 2.98 to 3.71 Å"}, "lowest_mixture_of_other_formulas": [{"formula": "Sr5P3", "space_group": "P6_3/mcm", "share_of_atoms": 0.64, "formation_energy_eV_per_atom": -1.217, "structure_is_by_analogy": true}, {"formula": "Sr5P4", "space_group": "Cmce", "share_of_atoms": 0.36, "formation_energy_eV_per_atom": -1.302, "structure_is_by_analogy": true}], "energy_above_that_mixture_meV_per_atom": -24}, "measured": ["Measured on Sr3P2 (phase not stated): density 2.68 g/cm³.", "Measured on Sr3P2 (phase not stated): formation enthalpy -152 kcal/mol (298 K)."], "structure": {"cell": {"a": 9.299, "c": 27.779}, "sites": [["Sr", "16e", 0.0616, 0.1889, 0.065], ["Sr", "16e", 0.0688, 0.1913, 0.3902], ["Sr", "16e", 0.0818, 0.1624, 0.7313], ["P", "8c", 0, 0, 0.1633], ["P", "8d", 0.379, 0.25, 0.125], ["P", "16e", 0.1469, 0.2393, 0.2875]], "relaxed_in": "r²SCAN+rVV10", "before_relaxation": {"source": "a calculated one from the Materials Project", "space_group": "I-42d", "cell": {"a": 9.355, "c": 27.926}, "sites": [["Sr", "16e", 0.0601, 0.1904, 0.0648], ["Sr", "16e", 0.068, 0.1922, 0.3898], ["Sr", "16e", 0.0816, 0.1629, 0.7309], ["P", "8c", 0, 0, 0.1629], ["P", "8d", 0.379, 0.25, 0.125], ["P", "16e", 0.1479, 0.2387, 0.2874]]}}, "notes_on_the_results": {"notes": ["Through its 6 P, Sr1 shares faces with 5 Sr, edges with 6 Sr, and corners with 15 Sr (Sr–P–Sr 124 to 169°). Through its 5 P, Sr2 shares faces with 2 Sr, edges with 8 Sr, and corners with 13 Sr (Sr–P–Sr 99 to 155°). Through its 5 P, Sr3 shares faces with 3 Sr, edges with 5 Sr, and corners with 16 Sr (Sr–P–Sr 99 to 169°).", "An estimate puts this formula's other structure higher. It rests on a stored DFT result in the DFT code's r²SCAN, shifted by a fit to the scale of the DFT code's r²SCAN+rVV10. Only the shift depends on a structure that a learned potential relaxed. The nearest is in space group Ia-3, and is estimated to lie about 25 meV per atom higher.", "No moments survive from a start with parallel spins.", "Whether the band gap is direct is left open, since the calculated cell is nearly 3 copies of a smaller one, whose bands it folds together.", "In r²SCAN+rVV10, a gap as narrow as this crystal's is often half the real one, or less."], "on_the_method": {"known_error": "On compounds with a large volume per atom in our tests, it missed measured formation enthalpies by 0.06 eV per atom and volumes by 1.7% on average. Its competing phases and elements may have used any of our builds. Put on one zero, their energies agreed within 0.13 meV per atom in nine of ten, but about one magnetic run in fifty ended in another state."}}, "run_times": {"relaxation_and_ground_state": ["The learned potential PET-MAD, first guess at the structure, which DFT may not use (40 atoms): 13 s on 4 vCPUs (Intel Xeon).", "r²SCAN+rVV10 single point, 4 runs (40 atoms): from 16 s (9 k-points, light settings) to 2.3 min (9 k-points, spin-polarised) on 4 vCPUs, summing to 5.8 min.", "r²SCAN+rVV10 relaxation (40 atoms, 32 k-points, 5 steps): 93 s on 4 vCPUs (Intel Xeon 6975P-C).", "r²SCAN+rVV10 single point with band energies (40 atoms, 32 k-points, bands at 29 k-points): 49 s on 16 vCPUs (AMD EPYC).", "r²SCAN+rVV10 single point with band energies (40 atoms, 32 k-points, bands at 7 k-points): 55 s on 4 vCPUs (Intel Xeon 6975P-C).", "Together these used 47 vCPU-minutes."]}}